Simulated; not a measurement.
{"formula": "SrGa2Si2O8", "space_group": "C2/c", "property": "point defect", "of": {"defect": "P on Si's site", "site": ["Si", "8f", 0.0792, 0.1396, 0.508]}, "method": {"name": "HSE06 supercell at one k-point, with the atoms held where r²SCAN left them after a search in PBEsol, and corrected for its size", "program": "VASP 6.6.1, with our DFT code for the band gap and the permittivities, and pydefect 0.10.1 for the correction"}, "notes": ["Charges from +1 to −1 were calculated, in a supercell of 104 atoms whose images lie 11.8 Å apart. There, at one mean-value k-point, away from Γ, VASP relaxed twelve defect structures with PBEsol, and then, with r²SCAN, the best at each charge that the defect held. A relaxation stops, often at its first step in the second functional, once it is predicted to gain under 4 meV more in the first or 8 meV in the second, and that gain is counted. One that runs out of steps may have up to 50 meV left. The size correction (after Kumagai and Oba) uses a static permittivity of 5.7 to 10.9 by axis. Of two sites it is on the one that is lowest at a charge of +1, by 0.04 eV in PBEsol. Its other charges were started only there, and on another site its levels may differ.", "Only the nearest neighbours are listed, so longer bonds may be left out.", "The remaining notes are on the crystal's structure and ground state.", "A real form can lie above another if it is made at high pressure or temperature. DFT can also misrank two forms, as r²SCAN puts rutile above anatase, and hcp Co above bcc.", "The gap in r²SCAN is typically 20 to 30% too narrow, by our tests."], "caution": "Some of these results are doubtful; see the notes after them.", "structure": {"cell": {"a": 13.253, "b": 13.169, "c": 8.504, "beta": 99.93}, "sites": [["Sr", "8f", 0.1842, 0.2463, 0.1993], ["Ga", "8f", 0.0799, 0.3735, 0.5242], ["Ga", "8f", 0.1301, 0.0713, 0.8804], ["Si", "8f", 0.0792, 0.1396, 0.508], ["Si", "8f", 0.1444, 0.4215, 0.9021], ["O", "8f", 0.0439, 0.1339, 0.9973], ["O", "8f", 0.059, 0.3743, 0.9977], ["O", "8f", 0.1076, 0.2503, 0.4405], ["O", "8f", 0.1189, 0.0647, 0.3795], ["O", "8f", 0.1356, 0.4568, 0.392], ["O", "8f", 0.1414, 0.1267, 0.6884], ["O", "8f", 0.1474, 0.3712, 0.729], ["O", "8f", 0.2503, 0.3751, 0.0061]], "relaxed_in": "r²SCAN", "starting_structure": "a measured one from the Crystallography Open Database"}, "values": {"host_band_gap_eV": 5.86, "stable_charges": null, "transition_levels": [{"charges": "+1/-1", "above_valence_band_eV": null, "below_conduction_band_eV": null}]}, "ground_state": {"method": "r²SCAN", "program": "our DFT code", "energy_above_hull_meV_per_atom": 19, "magnetic_order": "none"}, "notes_on_the_results": {"notes": ["VASP then ran HSE06 on two of the defect's structures and on the perfect cell, with the atoms held. Those are the states that were stable in r²SCAN or might become so, and the hybrid hasn't tested any other charge. The valence-band top is the perfect cell's highest level, moved by r²SCAN's step from its k-point to the true top, and the gap of 5.9 eV is HSE06's by our DFT code.", "The study in r²SCAN has these doubts. At a charge of −1, but for the move of the conduction-band bottom to HSE06's, electrons are bound hardly more deeply than in the perfect crystal, if at all, and may lie on the host. So that charge isn't counted. Whether a charge more negative than 0 is stable isn't known, since that turns on an energy that this method can't give. The hybrid ran only on its structures, so a level beside a charge of −1 isn't settled here either.", "As the Fermi level rises through the gap, the defect's charge seems to go from +1 to −1. (+1/−1) isn't settled: at a charge of 0, the search for a trapped electron found only one that has at most a quarter of its orbital on any one atom, and whose depth this method can't give. Such a carrier can still be a small polaron that one atom shares with its neighbours. By r²SCAN or r²SCAN+rVV10, with the self-interaction taken out, most that we examined had over two thirds of their orbital on seven atoms. Whatever that state's energy, the charges +1 and −1 cross 4.98 eV above the valence-band top and 0.88 eV below the conduction-band bottom, so the donor level is at least that deep. The charge of −1 may not be stable at all, since the state at a charge of 0 may lie lower.", "Counting from the valence-band top, the study from r²SCAN's energies, in the same gap, has (+1/−1) unsettled at 4.83 eV. Not all of that study's levels are settled.", "At a charge of +1, it has 4 O at 1.52 to 1.55 Å, where Si had 4 O at 1.63 Å. At a charge of −1, it has 4 O at 1.52 to 1.56 Å, where Si had 4 O at 1.63 Å.", "HSE06 often makes so wide a gap too narrow, by a few tenths of an eV or, in the widest, by over 2 eV, so levels may lie further from one edge or both than is given, and one just inside the true gap may be missed.", "The remaining notes are on the crystal's structure and ground state.", "The crystal lies 19 meV per atom above another structure of this formula, one from the Materials Project in space group P2_1/c."], "on_the_method": {"known_error": "Twenty donors' levels were 0.13 eV from measured ones on average, but the eight deeper than 0.1 eV were 0.3 off and the worst 1.2."}}, "run_times": {"this_property": ["Our DFT code, r²SCAN single point (52 atoms, 18 k-points): 10 s on 16 vCPUs (AMD EPYC).", "Our DFT code, HSE06 single point (52 atoms, 8 k-points): 2.1 min on 32 vCPUs (AMD EPYC).", "Our DFT code, r²SCAN single point with band energies (52 atoms, 36 k-points, bands at 4 k-points): 16 s on 16 vCPUs (AMD EPYC).", "Our DFT code, r²SCAN DFPT Γ-point phonons, permittivity and Born charges with their ground state (52 atoms, 18 k-points, further k-points of its own for the field's response): 3.8 min on 16 vCPUs (AMD EPYC).", "pydefect, finite-size charge corrections, 21 runs: 2 to 4 s each on 4 vCPUs, summing to 60 s.", "Its runs, timed or not, include those on the perfect crystal, and the semilocal search for the defect's structures."]}}